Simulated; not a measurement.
{"formula": "Ba6Sb2AsN", "space_group": "P2_1/c", "property": "Mössbauer parameters", "of": {"nucleus": "121Sb"}, "method": {"name": "r²SCAN+rVV10", "program": "dft", "known_error": "In our tests its isomer shifts missed 16 measured ones by 0.5 mm/s on average, and its quadrupole couplings missed 83 measured ones of various elements, three of them Sb's, by 10% in the median."}, "notes": ["The parameters are for atoms at rest. Velocities are for the γ ray of 37.13 keV. The coupling is eQVzz, for the ground level's tabulated quadrupole moment Q of −543 mb (Stone, IAEA, INDC(NDS)-0833, 2021).", "The isomer shift is against InSb, from the density at the nucleus by a straight line that is fitted to the measured shifts of 16 sites. In our tests that line put InSb itself at +0.47 mm/s, and not at zero. How well it ranks similar crystals hasn't been tested.", "Spin–orbit coupling is left out, which can move the gradients at and beside Sb. In our tests it moved some heavy elements' by next to nothing, and Bi's in Bi₂Se₃ by over half.", "The remaining notes are on the crystal's structure and ground state.", "Without spin–orbit coupling, a narrow gap in r²SCAN+rVV10 of a compound of Sb, Te, Hg or Tl can be too wide as well as too narrow."], "structure": {"cell": {"a": 7.94, "b": 8.379, "c": 13.939, "beta": 124.43}, "sites": [["Ba", "4e", 0.1788, 0.0312, 0.2678], ["Ba", "4e", 0.2589, 0.6818, 0.0454], ["Ba", "4e", 0.3707, 0.2134, 0.0492], ["Sb", "4e", 0.2698, 0.0632, 0.7503], ["As", "2a", 0, 0, 0], ["N", "2d", 0.5, 0, 0.5]], "relaxed_in": "r²SCAN+rVV10", "starting_structure": "a calculated one from the Alexandria database"}, "values": {"sites": {"Sb": {"isomer_shift_mm_per_s": 0.98, "quadrupole_coupling_mm_per_s": 1.83, "Vzz_1e21_V_per_m2": -4.18, "asymmetry": 0.68, "Vzz_axis": "at 41° to its shortest bond (to Ba)"}}}, "ground_state": {"method": "r²SCAN+rVV10", "program": "dft", "energy_above_hull_meV_per_atom": 82, "magnetic_order": "none"}, "notes_on_the_results": {"notes": ["By Löwdin's projections, Sb's valence shell holds 1.55 s and 3.98 p electrons, of which the p orbital along the axis of Vzz holds 1.33 electrons, and the two across it 1.33 each on average. These counts move charge from anions to cations, so they compare only between sites with like neighbours, and to about 0.03 electron. In our tests an imbalance of under 0.2 electron followed the gradient poorly. In a few test crystals an s electron was worth about −19 mm/s of shift, and a p electron +1."]}, "run_times": {"this_property": ["r²SCAN+rVV10 single point with electric field gradients (20 atoms, 60 k-points): 26 s on 16 vCPUs (AMD EPYC).", "r²SCAN+rVV10 single point (20 atoms, 60 k-points): 32 s on 16 vCPUs (AMD EPYC).", "Together these used 15 vCPU-minutes."]}}